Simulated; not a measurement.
{"formula": "CaYAuSe3", "space_group": "Pnma", "property": "relaxed structure and formation energy", "method": {"name": "r²SCAN", "program": "dft", "known_error": "On compounds other than oxides and halides in our tests, it missed measured formation enthalpies by 0.06 eV per atom and volumes by 1.6% on average. Its competing phases and elements may have used any of our builds. Put on one zero, their energies agreed within 0.13 meV per atom in nine of ten, but about one magnetic run in fifty ended in another state."}, "notes": ["The values with spin–orbit coupling rest on a further run, with no atom moved. All the others leave it out.", "The hull is built from a list of measured and predicted phases of these elements, in the same method. Most of those were relaxed by a learned potential and then loosely by DFT, which in a few left the potential's cell as it was.", "In our tests the cohesive energies of 22 transition metals missed by 0.4 eV per atom on average, and a compound carries its elements' errors in proportion.", "A label such as Se1 counts that element's sites, in the structure's order.", "Our list of phases has no other structure of this formula, so none was compared."], "caution": "Some of these results are doubtful; see the notes after them.", "values": {"formation_energy_eV_per_atom": -1.644, "energy_above_hull_meV_per_atom": 68, "cohesive_energy_eV_per_atom": 4.51, "band_gap_eV": 0.58, "gap_is_direct": true, "least_direct_gap_eV": 0.58, "density_g_per_cm3": 6.32, "volume_Å3_per_atom": 24.65, "magnetic_order": "none", "formation_energy_with_spin_orbit_eV_per_atom": -1.642, "band_gap_with_spin_orbit_eV": 0.55, "least_direct_gap_with_spin_orbit_eV": 0.55, "dimensions_of_bonding": 3, "is_polar": false, "nearest_neighbours_Å": {"Au–Se": 2.63, "Y–Se": 2.88, "Ca–Se": 3.0}, "neighbours": {"Ca": "6 Se (2 at 3.00, 2 at 3.04 and 2 at 3.06 Å) and 1 Au at 3.26 Å [CaSe₆ trigonal prism]", "Y": "6 Se (4 at 2.88 and 2 at 2.89 Å) and 2 Au at 3.23 Å [YSe₆ octahedron, angles 83 to 101°]", "Au": "4 Se (1 at 2.63, 2 at 2.65 and 1 at 3.17 Å), 2 Au at 2.89 Å, 2 Y at 3.23 Å and 1 Ca at 3.26 Å", "Se1": "3 Y (2 at 2.88 and 1 at 2.89 Å) and 2 Ca at 3.00 Å", "Se2": "1 Au at 2.63 Å, 2 Y at 2.88 Å and 2 Ca at 3.04 Å", "Se3": "3 Au (2 at 2.65 and 1 at 3.17 Å), 1 Y at 2.89 Å and 2 Ca at 3.06 Å"}, "lowest_mixture_of_other_formulas": [{"formula": "Y2Se3", "space_group": "Fddd", "share_of_atoms": 0.417, "formation_energy_eV_per_atom": -2.198, "structure_is_from": "the Materials Project"}, {"formula": "CaSe", "space_group": "Fm-3m", "share_of_atoms": 0.333, "formation_energy_eV_per_atom": -2.324, "structure_is_from": "the Materials Project"}, {"formula": "AuSe", "space_group": "C2/m", "share_of_atoms": 0.167, "formation_energy_eV_per_atom": -0.132, "structure_is_from": "the Materials Project"}, {"formula": "Au", "share_of_atoms": 0.083}], "energy_above_that_mixture_meV_per_atom": 68}, "structure": {"cell": {"a": 13.516, "b": 4.033, "c": 10.853}, "sites": [["Ca", "4c", 0.2234, 0.25, 0.0551], ["Y", "4c", 0.0065, 0.25, 0.3247], ["Au", "4c", 0.014, 0.25, 0.9063], ["Se", "4c", 0.1121, 0.25, 0.5566], ["Se", "4c", 0.3584, 0.25, 0.7386], ["Se", "4c", 0.3621, 0.25, 0.3712]], "relaxed_in": "r²SCAN", "before_relaxation": {"source": "a calculated one from the Open Quantum Materials Database", "space_group": "Pnma", "cell": {"a": 13.372, "b": 4.027, "c": 10.89}, "sites": [["Ca", "4c", 0.2199, 0.25, 0.0558], ["Y", "4c", 0.008, 0.25, 0.3266], ["Au", "4c", 0.0037, 0.25, 0.904], ["Se", "4c", 0.1137, 0.25, 0.5582], ["Se", "4c", 0.3509, 0.25, 0.747], ["Se", "4c", 0.3642, 0.25, 0.3724]]}}, "notes_on_the_results": {"notes": ["DFT reaches this structure both by itself and after a learned potential has taken the relaxation's first steps. No distortion of lower symmetry was looked for, except any that an order of spins or orbitals brings, so the crystal may be unstable against one.", "With a gap as narrow as this crystal's, r²SCAN can put the wrong valley lowest, as it does in Ge.", "Through its 6 Se, Ca shares faces with 2 Ca, edges with 2 Y and 3 Au, and corners with 8 Y and 2 Au. Through its 6 Se, Y shares edges with 2 Ca, 4 Y and 2 Au, and corners with 8 Ca and 1 Au. Through its 4 Se, Au shares edges with 3 Ca, 2 Y and 2 Au, and corners with 2 Ca, 1 Y and 2 Au (Au–Se–Au 99°).", "The formation energy is relative to fcc Ca, hcp Y (ferromagnetic in r²SCAN, unlike the real metal; the moments lower that metal by about 40 meV per Y atom), fcc Au and trigonal Se.", "No moments survive from a start with parallel spins.", "The band gap is direct, at Γ.", "At its size, the gap in r²SCAN is typically 20 to 40% too narrow, by our tests, and can be under half the real one."]}, "run_times": {"relaxation_and_ground_state": ["The learned potential PET-MAD, first guess at the structure, which DFT may not use (24 atoms): 8 s on 4 vCPUs (AMD EPYC).", "r²SCAN single point, 3 runs (24 atoms, 20 k-points): from 39 s to 1.7 min (spin-polarised) on 4 vCPUs (Intel Xeon), summing to 4.0 min.", "r²SCAN single point, 3 runs (24 atoms): from 17 s to 35 s (both of those: 96 k-points) on 16 vCPUs (Intel Xeon), summing to 76 s.", "r²SCAN relaxation, 2 runs (24 atoms): 25 s (20 k-points, 5 steps) and 38 s (40 k-points, 8 steps) on 16 vCPUs (Intel Xeon).", "r²SCAN single point with band energies, 2 runs (24 atoms, 48 k-points): 20 s (bands at 4 k-points) and 43 s (bands at 78 k-points) on 16 vCPUs (Intel Xeon).", "r²SCAN+SOC single point with band energies (24 atoms, 20 k-points, bands at 12 k-points): 36 s on 16 vCPUs (AMD EPYC).", "Together these used 80 vCPU-minutes."]}}